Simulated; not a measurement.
{"formula": "CaAg2AlF8", "space_group": "P2/m", "property": "relaxed structure and formation energy", "method": {"name": "r²SCAN", "program": "dft", "known_error": "On oxides and halides in our tests, it missed measured formation enthalpies by 0.07 eV per atom and volumes by 1% on average. Its competing phases and elements may have used one too. Put on one zero, their energies agreed within 0.13 meV per atom in nine of ten, but about one magnetic run in fifty ended in another state."}, "notes": ["The hull is built from a list of measured and predicted phases of these elements, in the same method. Most of those were relaxed by a learned potential and then loosely by DFT, which in a few left the potential's cell as it was.", "In our tests the cohesive energies of 22 transition metals missed by 0.4 eV per atom on average, and a compound carries its elements' errors in proportion.", "A label such as F1 counts that element's sites, in the structure's order.", "The formation energy is relative to fcc Ag, fcc Ca, fcc Al and F₂ molecules.", "Our list of phases has no other structure of this formula, so none was compared.", "r²SCAN can choose the wrong magnetic order, or give one to a crystal that really has none."], "caution": "Some of these results are doubtful; see the notes after them.", "structure": {"cell": {"a": 4.948, "b": 6.59, "c": 5.171, "beta": 93.49}, "sites": [["Ag", "2i", 0, 0.2693, 0], ["Ca", "1g", 0.5, 0, 0.5], ["Al", "1h", 0.5, 0.5, 0.5], ["F", "2m", 0.1378, 0, 0.2248], ["F", "2n", 0.1965, 0.5, 0.2798], ["F", "4o", 0.3618, 0.2972, 0.6895]], "relaxed_in": "r²SCAN", "before_relaxation": {"source": "a calculated one from the Alexandria database", "space_group": "P2/m", "cell": {"a": 5.096, "b": 6.664, "c": 5.318, "beta": 93.44}, "sites": [["Ag", "2i", 0, 0.268, 0], ["Ca", "1g", 0.5, 0, 0.5], ["Al", "1h", 0.5, 0.5, 0.5], ["F", "2m", 0.1762, 0, 0.1969], ["F", "2n", 0.2293, 0.5, 0.2477], ["F", "4o", 0.3377, 0.2971, 0.6645]]}}, "values": {"formation_energy_eV_per_atom": -2.826, "energy_above_hull_meV_per_atom": 66, "cohesive_energy_eV_per_atom": 4.36, "band_gap_eV": 0.45, "gap_is_direct": false, "least_direct_gap_eV": 0.53, "density_g_per_cm3": 4.29, "volume_Å3_per_atom": 14.03, "magnetic_order": "ferromagnetic", "kind_of_order_is_decided_in_this_method": false, "net_moment_μB_per_formula_unit": 1.0, "dimensions_of_bonding": 3, "is_polar": false, "nearest_neighbours_Å": {"Al–F": 1.82, "Ag–F": 2.21, "Ca–F": 2.22}, "neighbours": {"Ag": "6 F (2 at 2.21, 2 at 2.28 and 2 at 2.48 Å) and 1 Ag at 3.04 Å [AgF₆ octahedron, uneven bonds, angles 73 to 101°]", "Ca": "6 F (2 at 2.22 and 4 at 2.31 Å)", "Al": "6 F (4 at 1.82 and 2 at 1.83 Å) [AlF₆ octahedron, angles 85 to 95°]", "F1": "2 Ag at 2.21 Å and 1 Ca at 2.22 Å", "F2": "1 Al at 1.83 Å and 2 Ag at 2.28 Å", "F3": "1 Al at 1.82 Å, 1 Ca at 2.31 Å and 1 Ag at 2.48 Å"}, "shortest_distances_of_other_pairs_Å": {"Ca–Al": 3.29, "Ag–Al": 3.79, "Ag–Ca": 3.9}, "lowest_mixture_of_other_formulas": [{"formula": "CaAgF4", "space_group": "I4/mcm", "share_of_atoms": 0.5, "formation_energy_eV_per_atom": -2.798, "structure_is_by_analogy": true}, {"formula": "Ag2AlF5", "space_group": "Immm", "share_of_atoms": 0.333, "formation_energy_eV_per_atom": -2.545, "structure_is_from": "Alexandria"}, {"formula": "AlF3", "space_group": "R-3c", "share_of_atoms": 0.167, "formation_energy_eV_per_atom": -3.87, "structure_is_from": "the Materials Project"}], "energy_above_that_mixture_meV_per_atom": 66}, "notes_on_the_results": {"notes": ["DFT reaches this structure both by itself and after a learned potential has taken the relaxation's first steps. No distortion of lower symmetry was looked for, except any that an order of spins or orbitals brings, so the crystal may be unstable against one.", "The lowest orders that were compared lie within 1 meV per magnetic atom of each other, so in this method the crystal would order only below about 10 K, if at all, unless other pairs of spins couple more strongly.", "Through its 6 F, Ag shares edges with 2 Ag, and corners with 4 Ca and 4 Al. Through its 6 F, Ca shares edges with 2 Al, and corners with 8 Ag. Through its 6 F, Al shares edges with 2 Ca, and corners with 8 Ag.", "The magnetic order is undecided, since the lowest states are too close to rank with confidence.", "The gap depends on the order: in r²SCAN and on the same k-points, another state, with opposed spins and no net moment, has a gap that is 0.06 eV wider.", "The band gap is indirect, from Γ to the zone-boundary point k = (0, 0.5, 0.5). Both edges of the gap belong to the minority spin. The least direct gap within one spin lies at Γ. Here k is in the reciprocal axes of the conventional cell.", "Without a U, the gap in r²SCAN of a compound with moments on an open d shell can be several times too narrow."]}, "run_times": {"relaxation_and_ground_state": ["The learned potential PET-MAD, first guess at the structure, which DFT may not use (12 atoms): 12 s on 4 vCPUs (Intel Xeon).", "r²SCAN single point, 9 runs (12 atoms): from 11 s (108 k-points, light settings) to 33 s (108 k-points, spin-polarised, light settings) on 4 vCPUs (AMD EPYC), summing to 2.8 min.", "r²SCAN single point, 18 runs (spin-polarised): from 8 s (24 atoms, 54 k-points, light settings) to 22 s (48 atoms, 30 k-points, light settings) on 16 vCPUs (AMD EPYC), summing to 3.6 min.", "r²SCAN relaxation, 7 runs (spin-polarised): from 13 s (12 atoms, 60 k-points, 5 steps) to 28 s (12 atoms, 256 k-points, 2 steps) on 16 vCPUs (AMD EPYC), summing to 2.5 min.", "r²SCAN single point with band energies, 2 runs (12 atoms, 256 k-points, spin-polarised): 17 s (bands at 20 k-points) and 25 s (bands at 233 k-points) on 16 vCPUs (AMD EPYC).", "Together these used 2.0 vCPU-hours."]}}